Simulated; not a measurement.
{"formula": "Bi3SbS6", "space_group": "Cmc2_1", "property": "orbital make-up of the electronic states", "method": {"name": "r²SCAN+rVV10, with Löwdin's projections of the states", "program": "our DFT code", "known_error": "In our tests on 61 crystals, our DFT code and VASP agreed within 0.05 eV on a centre and 1 point on a share nine times in ten, but another choice of orbitals often changes a share by 10 to 60% of itself, and typically moves a centre by 0.1 eV, or by 0.3 for an early metal's d and 0.7 for a metal's p."}, "notes": ["Our DFT code projects the states on free atoms' orbitals, made orthogonal by Löwdin's method, and our own script averages over energy, so counts and shares are approximate.", "A shell's centre is the mean energy of the middle 80% of its filled states, over all its element's atoms, and its marks are the means around their 10% and 90% points. Its count includes its share of the bonds, so a formally empty shell has one too.", "Energies are from the valence-band top, and states are counted down to −17 eV. A shell may have gaps between its marks, so its centre is a mean and needn't be a level. Weight in a distant band can pull a mark far out, and the centre too.", "The shares of the highest filled and the lowest empty state are means over any states that are degenerate with them. Those within 0.3 eV can differ, since a flatter band nearby can outweigh that state.", "The rest of the states lies in shells that aren't named, such as most elements' outer s, or in no orbital, as between the atoms.", "These states are calculated without spin–orbit coupling, which would split Bi 6p and Sb 5p.", "The remaining notes are on the crystal's structure and ground state.", "Without spin–orbit coupling, the gap in r²SCAN+rVV10 of a compound of Pb, Bi or Po can be far wider than the real one, as it is in PbTe and Bi₂Te₃.", "With spin–orbit coupling a gap in r²SCAN+rVV10 is usually too narrow, so it needn't be nearer the real one than the gap without."], "values": {"filled_shells": {"Bi 6s": {"electrons_per_atom": 2.0, "centre_eV": -10.27, "lower_mark_eV": -13.7, "upper_mark_eV": -3.4}, "Bi 6p": {"electrons_per_atom": 2.1, "centre_eV": null, "lower_mark_eV": null, "upper_mark_eV": -1.9}, "Sb 5s": {"electrons_per_atom": 1.9, "centre_eV": -8.35, "lower_mark_eV": -13.8, "upper_mark_eV": -0.8}, "Sb 5p": {"electrons_per_atom": 2.4, "centre_eV": null, "lower_mark_eV": null, "upper_mark_eV": -1.8}, "S 3p": {"electrons_per_atom": 4.7, "centre_eV": -2.52, "lower_mark_eV": -5.6, "upper_mark_eV": -0.8}}, "shares_within_0.3_eV_of_the_valence_band_top_percent": {"S 3p": 70, "Sb 5s": 15, "Bi 6p": 5, "Sb 5p": 5, "Bi 6s": 2, "the rest": 3}, "shares_within_0.3_eV_of_the_conduction_band_bottom_percent": {"Bi 6p": 54, "S 3p": 18, "Sb 5p": 13, "the rest": 14}, "shares_of_the_highest_filled_state_percent": {"S 3p": 69, "Sb 5s": 16, "Sb 5p": 5, "Bi 6p": 5, "Bi 6s": 2, "the rest": 3}, "shares_of_the_lowest_empty_state_percent": {"Bi 6p": 54, "S 3p": 16, "Sb 5p": 15, "the rest": 14}}, "structure": {"cell": {"a": 10.913, "b": 13.848, "c": 6.943}, "sites": [["Bi", "4a", 0, 0.1066, 0], ["Bi", "8b", 0.1926, 0.39, 0.0268], ["Sb", "4a", 0, 0.3297, 0.5851], ["S", "4a", 0, 0.2652, 0.2098], ["S", "4a", 0, 0.476, 0.8389], ["S", "8b", 0.1613, 0.2376, 0.7574], ["S", "8b", 0.1724, 0.0297, 0.2379]], "relaxed_in": "r²SCAN+rVV10", "starting_structure": "a calculated one from the Alexandria database"}, "ground_state": {"method": "r²SCAN+rVV10", "program": "our DFT code", "energy_above_hull_meV_per_atom": 92, "magnetic_order": "none"}, "notes_on_the_results": {"notes": ["Part of Bi 6p lies far down, among the s bands, which pull its lower mark down to −12.3 eV, and can pull its centre too, which comes out at −4.49 eV, so neither is given as a value.", "Part of Sb 5p lies far down, among the s bands, which pull its lower mark down to −12.7 eV, and can pull its centre too, which comes out at −4.73 eV, so neither is given as a value.", "The remaining notes are on the crystal's structure and ground state.", "Another structure of this formula, one from Alexandria in space group P2_1/m, lies 60 meV per atom below the crystal."]}, "run_times": {"this_property": ["Our DFT code, r²SCAN+rVV10 single point with density of states (20 atoms, 36 k-points, 392-point k-mesh for the density of states): 79 s on 16 vCPUs (AMD EPYC)."]}}